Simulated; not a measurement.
{"series": "Loss of acnac from M(acnac)3 as a radical, in the gas", "what_changes": "the central atom, M", "about": "These values are gathered from the members' own records, and the series may have further members that aren't given here. A pair of members is compared in the methods that have both. The methods disagree on it if two put it in opposite orders, each by more than any stated margin, and it's otherwise too close to tell if one is within that margin. Signs are counted likewise. A percentage is null where the mean size is within the margin. Agreement between methods doesn't show that they're right.", "quantities": [{"quantity": "the reaction's enthalpy at 298 K, in kJ/mol", "methods_and_checks": [{"for": ["Sc(acnac)3", "Y(acnac)3", "La(acnac)3", "Cr(acnac)3", "Fe(acnac)3", "Ru(acnac)3", "Co(acnac)3", "Rh(acnac)3", "Ir(acnac)3"], "about": "Single points, in Gaussian bases, on PBE0-D3(BJ) structures, with shared vibrational and spin–orbit terms. CCSD(T) is in a triple-zeta basis, with MP2's correction to quadruple zeta. A member may never have been made. The check that follows covers only the members that are marked as within it. On 30 measured transition metals' bond enthalpies (nearly all to F, Cl or methyl, and none of them to Zr or Hf), ωB97M-V is off by a mean of 18 kJ/mol (4.8%), and passes the marks that were set beforehand."}, {"for": ["Al(acnac)3", "Ga(acnac)3", "In(acnac)3"], "about": "Single points, in Gaussian bases, on PBE0-D3(BJ) structures, with shared vibrational and spin–orbit terms. CCSD(T) is in a triple-zeta basis, with MP2's correction to quadruple zeta. A member may never have been made. The check that follows covers only the members that are marked as within it. On 36 measured main-group bond enthalpies (nearly all to H, halogens or alkyls, and none of them to Ga or In), ωB97M-V is off by a mean of 10 kJ/mol (3.1%), and passes the marks that were set beforehand."}], "members": [{"member": "Sc(acnac)3", "note": "Without the double hybrid the functionals' values of the reaction energy still span 71 kJ/mol, and no CCSD(T) decides between them.", "ωB97M-V": 472.5, "PBE0-D3(BJ)": 413.9, "r²SCAN-D4": 401.1, "ωB97M(2)": 478.0}, {"member": "Y(acnac)3", "note": "Without the double hybrid the functionals' values of the reaction energy still span 78 kJ/mol, and no CCSD(T) decides between them.", "ωB97M-V": 519.2, "PBE0-D3(BJ)": 454.3, "r²SCAN-D4": 441.2, "ωB97M(2)": 514.6}, {"member": "La(acnac)3", "note": "Without the double hybrid the functionals' values of the reaction energy still span 72 kJ/mol, and no CCSD(T) decides between them.", "ωB97M-V": 494.7, "PBE0-D3(BJ)": 441.5, "r²SCAN-D4": 422.3, "ωB97M(2)": 489.8}, {"member": "Cr(acnac)3", "ωB97M-V": 309.1, "PBE0-D3(BJ)": 285.9, "r²SCAN-D4": 328.9, "ωB97M(2)": 331.9}, {"member": "Fe(acnac)3", "note": "Without the double hybrid the functionals' values of the reaction energy still span 75 kJ/mol, and no CCSD(T) decides between them. The methods disagree on the spin of Fe(acnac)3: the sextet is lower in PBE0-D3(BJ). Every value is for the doublet. Its own record has more doubts.", "ωB97M-V": 188.0, "PBE0-D3(BJ)": 145.5, "r²SCAN-D4": 220.0, "ωB97M(2)": 262.0}, {"member": "Ru(acnac)3", "ωB97M-V": 320.9, "PBE0-D3(BJ)": 305.8, "r²SCAN-D4": 334.1, "ωB97M(2)": 354.0}, {"member": "Co(acnac)3", "note": "Without the double hybrid the functionals' values of the reaction energy still span 78 kJ/mol, and no CCSD(T) decides between them. The methods disagree on the spin of Co(acnac)2: the doublet is lower in ωB97M(2). Every value is for the quartet. Its own record has more doubts.", "ωB97M-V": 185.2, "PBE0-D3(BJ)": 148.3, "r²SCAN-D4": 226.6, "ωB97M(2)": 271.3}, {"member": "Rh(acnac)3", "ωB97M-V": 283.7, "PBE0-D3(BJ)": 272.5, "r²SCAN-D4": 288.2, "ωB97M(2)": 309.6}, {"member": "Ir(acnac)3", "ωB97M-V": 319.3, "PBE0-D3(BJ)": 305.6, "r²SCAN-D4": 304.5, "ωB97M(2)": 340.1}, {"member": "Al(acnac)3", "note": "The DFT code warned of Al(acnac)2 in ωB97M-V (changed spin), so that method's value is less sure. The DFT code warned of Al(acnac)2 in ωB97M(2) (changed spin), so that method's value is less sure. The DFT code warned of Al(acnac)2 in r²SCAN-D4 (changed spin), so that method's value is less sure.", "ωB97M-V": 438.1, "PBE0-D3(BJ)": 372.1, "r²SCAN-D4": 361.3, "ωB97M(2)": 438.3}, {"member": "Ga(acnac)3", "note": "The DFT code warned of Ga(acnac)2 in ωB97M-V (changed spin), so that method's value is less sure. The DFT code warned of Ga(acnac)2 in ωB97M(2) (changed spin), so that method's value is less sure. The DFT code warned of Ga(acnac)2 in r²SCAN-D4 (changed spin), so that method's value is less sure.", "ωB97M-V": 403.7, "PBE0-D3(BJ)": 339.8, "r²SCAN-D4": 333.2, "ωB97M(2)": 408.4}, {"member": "In(acnac)3", "ωB97M-V": 367.2, "PBE0-D3(BJ)": 344.6, "r²SCAN-D4": 343.6, "ωB97M(2)": 372.4}], "agreement": {"margin": 4.0, "all methods": {"on_each_member's_sign": {"agree": 12, "disagree": 0}, "on_each_pair's_order": {"agree": 61, "disagree": 2, "too_close_to_tell": 3}}, "PBE0-D3(BJ) against ωB97M-V": {"on_each_member's_sign": {"agree": 12, "disagree": 0}, "on_each_pair's_order": {"agree": 63, "disagree": 1, "too_close_to_tell": 2}, "mean_difference": -39.3, "mean_absolute_difference_as_percent_of_the_mean_size": 11.0, "mean_absolute_difference_in_changes_between_members_as_percent_of_their_mean_size": 19.3}, "r²SCAN-D4 against ωB97M-V": {"on_each_member's_sign": {"agree": 12, "disagree": 0}, "on_each_pair's_order": {"agree": 61, "disagree": 2, "too_close_to_tell": 3}, "mean_difference": -24.7, "mean_absolute_difference_as_percent_of_the_mean_size": 12.1, "mean_absolute_difference_in_changes_between_members_as_percent_of_their_mean_size": 41.3}, "ωB97M(2) against ωB97M-V": {"on_each_member's_sign": {"agree": 12, "disagree": 0}, "on_each_pair's_order": {"agree": 64, "disagree": 0, "too_close_to_tell": 2}, "mean_difference": 22.4, "mean_absolute_difference_as_percent_of_the_mean_size": 6.7, "mean_absolute_difference_in_changes_between_members_as_percent_of_their_mean_size": 24.3}}}]}